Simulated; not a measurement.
{"formula": "Tl4CdI6", "space_group": "P4/mnc", "property": "the gap in a hybrid whose share of exact exchange follows the crystal's screening", "method": {"name": "a dielectric-dependent hybrid, starting from the crystal as relaxed in r²SCAN+rVV10", "program": "dft", "run_in": "DD-r²SCANH with spin–orbit coupling", "in_general": "DD-r²SCANH is r²SCAN with a share 1/ε∞ of exact exchange at every range. Elements beyond Ni bring spin–orbit coupling, except beside some lanthanides. Zero-point motion, narrowing wide gaps by up to 1 eV, is omitted. Allowing for both, over 39 solids (Riemelmoser et al., 2026, Nat. Commun. 17, 8323) its mean error was 0.1 eV for gaps under 4.5 eV and 0.4 above. HSE06 rivals it only below 2 eV. The DFT code gives the permittivity and the levels, and our own scripts find the band edges among them.", "caveats": ["This hybrid has no fitted number, but its authors chose r²SCAN as its base by agreement with measured band gaps, and this crystal may have been among those compared."]}, "structure": {"cell": {"a": 9.102, "c": 9.706}, "sites": [["Tl", "8g", 0.1457, 0.6457, 0.25], ["Cd", "2a", 0, 0, 0], ["I", "4e", 0, 0, 0.2933], ["I", "8h", 0.1417, 0.3122, 0]], "relaxed_in": "r²SCAN+rVV10", "starting_structure": "a measured one from the Crystallography Open Database"}, "values": {"band_gap_by_DD-r²SCANH_in_eV": 2.73, "excess_of_the_least_direct_gap_over_the_band_gap_by_DD-r²SCANH_in_eV": 0, "electronic_permittivity_by_r²SCAN": 6.11}, "notes_on_the_results": {"notes": ["The DFT code calculated the crystal as relaxed in r²SCAN+rVV10, with no atom moved, in the dielectric-dependent hybrid DD-r²SCANH, which here is r²SCAN with 16.4% exact exchange at every range.", "That share is the inverse of the electronic permittivity, which by perturbation theory in r²SCAN is 6.11, the mean of the principal values 6.10, 6.10 and 6.14.", "Band gap in DD-r²SCANH, with spin–orbit coupling: 2.73 eV, direct, at Γ. Without the coupling the band gap is 3.12 eV. The change that the coupling makes was found on a coarser k-mesh."]}, "run_times": {"this_calculation": ["r²SCAN DFPT permittivity and Born charges with their ground state (22 atoms, 3×3×3 k-mesh, further k-points of its own for the field's response): 59 s on 16 vCPUs (AMD EPYC).", "r²SCAN-based global hybrid single point with band energies (22 atoms, 3×3×3 k-mesh, bands at 5 k-points): 3.3 min on 32 vCPUs (AMD EPYC).", "r²SCAN-based global hybrid single point with band energies (22 atoms, 4 k-points, bands at 3 k-points): 1.8 min on 16 vCPUs (AMD EPYC).", "r²SCAN+SOC single point with band energies (22 atoms, 8 k-points, with a search for the band edges over many further k-points): 41 s on 16 vCPUs (AMD EPYC).", "r²SCAN-based global hybrid+SOC single point (22 atoms, 4 k-points): 31 min on 32 vCPUs (Intel Xeon).", "Together these used 19 vCPU-hours."]}}